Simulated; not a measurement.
{"property": "hyperfine couplings of a paramagnetic defect, as ESR and ENDOR would see them", "host": "rock-salt MgO", "formula": "MgO", "defect": "Li on a site of Mg next to Li on a site of Mg", "symbol": "Li_Mg–Li_Mg", "charge": 0, "spin_S": "1", "method": "Every coupling is calculated by DFT, and not measured, in the plane-wave PAW program VASP 6.6.1 (a patched build), with the tensors as in Szász, Hornos, Marsman and Gali (Phys. Rev. B 88, 075202). Each is under its method's name: the screened hybrid HSE06; DD-PBE0, an unscreened hybrid with a share of 1/ε∞ = 0.333 of exact exchange (with ε∞ from r²SCAN in our DFT code); the meta-GGA r²SCAN; or the GGA PBEsol. With less exact exchange a trapped carrier tends to spread further. The cell has 160 sites, on r²SCAN's lattice from our DFT code, with the Γ point alone, a cutoff of 435 eV and the PAW files Li_sv_GW, Mg_pv and O. The starting structure and the spin came from an earlier search over sites, shapes and spins, in r²SCAN and HSE06 in our DFT code. HSE06 relaxed it at that spin, aiming at forces under 0.05 eV/Å. Each method was then made self-consistent at that one structure and spin, from HSE06's orbitals. The contact term includes VASP's perturbative term for the core's polarisation at O, which VASP finds with a GGA's potential in every method. It leaves out the frozen core's polarisation at Mg. No zero-field splitting is given, since this method can't give one for spins on heavier atoms or on separate anions. The calculation is scalar-relativistic, with no spin–orbit coupling, and so has no g shift and no orbital term. It has no vibrations either. Nuclear spins, moments and abundances are from EasySpin's table, after Stone (IAEA INDC(NDS)-0658 and 0650).", "lab_check": "For nuclei other than transition-metal guests' own, the method passed its check against 73 measured couplings of 45 centres: HSE06's median error in a coupling's size was 7%, with 65 within 30%. DD-PBE0's was 7%, r²SCAN's 10% and PBEsol's 19%. HSE06's median error in 16 measured quadrupole couplings' sizes was 8%, and 58 of 71 centres had the point group of their source's model. Signs weren't checked, and many of the measured values were read from abstracts or from others' tables. Another 8 measured centres have no finished calculation.", "known_error": "In tests in HSE06 on a few centres, the largest coupling of the atom with the most spin changed by up to 7% in a cell twice as large (5 centres, in SiC, AlN, Si₃N₄ and HfO₂), by up to 3% with a higher cutoff and finer grids (9 centres), and by under 1% when relaxed further (10). In the first two of those tests, weaker couplings changed by up to 11% and 6%. All of those were at the Γ point. For five more centres in smaller cells of InGaZnO₄, In₂O₃ and ZnO, three of them at a mean-value point, the higher cutoff and finer grids changed none by over 4%. In narrower gaps the spin reaches further, and the errors are larger: for Se⁺ in Si, in PBEsol, 512 sites on a mesh changed the nearest Si's coupling by about 20%, and a weaker one by over a factor of two. Each PAW file was tested on a few small radicals or free ions, against all-electron X2C in PySCF in the same functional, with the coupling's operator by our own code. Each isotope below has VASP's error in a for the worst test with s-like spin, and for the worst with pure p or d spin, whose a comes from polarisation alone, where there was such a test. Those errors are percentages of the all-electron HSE06 value, and a positive one lies on the side away from zero. With p or d spin, much of r²SCAN's and PBEsol's difference from HSE06 in a is this error in the core's treatment, so b and the atoms' spins compare the functionals more fairly. The field gradients weren't tested in that way. Quadrupole couplings of B, Zn, Ga, Ge and In may be somewhat off. Searching 61 defects again, with three times the random moves, found a lower state at 7 of their 183 stable charges (4%).", "definitions": "Couplings are for H = S·A·I, with the state's whole spin S, and include the sign of the isotope's magnetic moment. The isotropic part a is the contact term. The axial part b is half of the dipolar principal value of largest size, so an axial tensor has a + 2b along its axis and a − b across it. At g = 2, 28.0 MHz splits a line by 1 mT. Vzz is the electric field gradient's principal value of largest size, and η is |Vxx − Vyy|/|Vzz|. In the methods other than HSE06, b and Vzz are from the principal values whose axes lie nearest to HSE06's. An atom's spin is the net spin, in electrons, of all the space that is nearer to it than to any other atom, so a vacancy's is shared among its neighbours. The parts by angular momentum are those within its PAW sphere, which misses much of a diffuse orbital and can take in some of a neighbour's. Places are in Å from the defect's middle. They and the axes are in the Cartesian frame of the primitive cell below. A small v is a vacancy.", "notes": ["DD-PBE0 gathers the spin more tightly, and has a force of 0.2 eV/Å at this structure. In a host that screens so weakly HSE06 can still spread a hole too far.", "In PBEsol a level is partly filled, or a filled one lies above an empty one, so there the state isn't a gapped ground state at this spin.", "The quadrupole coupling of Li may be somewhat too large. "], "structure_in_HSE06": {"in_words": "One Li lies on a 6-fold site of Mg, with 6 O at 1.99 to 2.39 Å. One Li lies on a 6-fold site of Mg, with 6 O at 1.99 to 2.38 Å. Those two atoms are 3.49 Å apart.", "atoms_as_element_x_y_z_spin": ["Li 1.23 1.23 0.00 0.00", "Li -1.23 -1.23 0.00 0.00", "O -3.21 -1.07 0.00 0.00", "O 1.07 3.22 0.00 0.00", "O -1.06 -3.22 0.00 0.00", "O 3.22 1.06 0.00 0.00", "O -1.04 -1.04 2.10 0.05", "O 1.04 1.04 2.10 0.05", "O 1.04 1.04 -2.10 0.05", "O -1.04 -1.04 -2.10 0.05", "O -1.14 1.15 0.00 0.73", "O 1.15 -1.15 0.00 0.73", "Mg -3.15 -3.15 0.00 0.00", "Mg 3.15 3.15 0.00 0.00", "Mg -3.13 -1.06 2.08 0.00", "Mg 1.06 3.14 2.08 0.00", "Mg 3.14 1.06 -2.08 0.00", "Mg -3.13 -1.06 -2.08 0.00", "Mg 1.06 3.14 -2.08 0.00", "Mg 3.14 1.06 2.08 0.00", "Mg -1.05 -3.14 2.08 0.00", "Mg -1.05 -3.14 -2.08 0.00"]}, "spin_on_all_atoms_by_element": {"HSE06": {"Li": 0.0, "Mg": -0.03, "O": 2.03}, "DD-PBE0": {"Li": 0.0, "Mg": -0.03, "O": 2.02}, "r²SCAN": {"Li": -0.01, "Mg": -0.04, "O": 2.04}, "PBEsol": {"Li": 0.0, "Mg": -0.02, "O": 2.03}}, "isotopes": {"⁷Li": {"I": "3/2", "γ/2π_MHz/T": 16.548, "Q_barn": -0.04, "natural_abundance_percent": 92.41, "tests_on_radicals": {"with s-like spin": {"all_electron_a_in_HSE06_MHz": 385, "VASP's_error_percent": {"HSE06": -5, "r²SCAN": -7, "PBEsol": -4}}}}, "¹⁷O": {"I": "5/2", "γ/2π_MHz/T": -5.774, "Q_barn": -0.0256, "natural_abundance_percent": 0.038, "tests_on_radicals": {"with s-like spin": {"all_electron_a_in_HSE06_MHz": -275, "VASP's_error_percent": {"HSE06": 3, "r²SCAN": 15, "PBEsol": 6}}, "with pure p spin": {"all_electron_a_in_HSE06_MHz": -58.8, "VASP's_error_percent": {"HSE06": 5, "r²SCAN": 69, "PBEsol": 19}}, "VASP's_error_in_b_in_HSE06_percent": 2}}, "²⁵Mg": {"I": "5/2", "γ/2π_MHz/T": -2.608, "Q_barn": 0.199, "natural_abundance_percent": 10.0, "tests_on_radicals": {"with s-like spin": {"all_electron_a_in_HSE06_MHz": -177, "VASP's_error_percent": {"HSE06": 0, "r²SCAN": -6, "PBEsol": 0}}, "VASP's_error_in_b_in_HSE06_percent": 1}}}, "about_the_shells": "No symmetry was imposed on the runs. The approximate point group has those of the crystal's operations that keep the nearby atoms within 0.07 Å (0.2 Å in a flexible network, if its bonds match), and the main spins and their couplings within 15%, in HSE06 or on a mesh if one was run. Spins and tensors are averaged over it, since the supercell and its k-point often have less symmetry than the defect. Where they split like nuclei by more than that, the group found is too low. A shell is the nuclei of one element that lie about as far from the defect's middle and whose principal values match within about 5% of the largest, by symmetry or by chance. Its values are their mean, and its place, neighbours and axis are those of one of them. Only the defect's own atoms, those with the most spin and the most strongly coupled are given, and none that lies nearly as close to the defect's image in the next cell. The values are for one frozen structure, whose spin can be gathered on fewer atoms than ESR finds. A real centre that hops or tunnels between like distortions shows their average, and one on another of the host's sites may differ.", "approximate_point_group": "D2h", "shells": [{"nucleus": "⁷Li", "count": 2, "role": "the defect's own", "place_Å": "1.23 1.23 0.00", "from_the_nearest_atom_with_the_most_spin_Å": 2.38, "neighbours": "4 O at 1.99 to 2.12 Å", "spin_on_each_atom": {"HSE06": 0.0, "DD-PBE0": 0.002, "r²SCAN": -0.002, "PBEsol": -0.001}, "spin_in_its_sphere_in_HSE06": {"s": -0.001, "p": -0.001}, "isotropic_a_MHz": {"HSE06": -2.62, "DD-PBE0": -2.33, "PBEsol": -1.42}, "axial_b_MHz": {"HSE06": -0.78, "DD-PBE0": -0.92, "r²SCAN": -0.49, "PBEsol": -0.38}, "principal_values_in_HSE06_MHz": [-4.18, -2.43, -1.25], "axis_of_b_in_HSE06": "0.00 0.00 1.00", "quadrupole_coupling_eQVzz/h_MHz": {"HSE06": -0.08, "DD-PBE0": -0.1, "r²SCAN": -0.06, "PBEsol": -0.03}}, {"nucleus": "¹⁷O", "count": 2, "role": "the one with the most spin in HSE06", "place_Å": "1.15 -1.15 0.00", "neighbours": "4 Mg at 2.09 to 2.12 Å and 2 Li at 2.38 to 2.39 Å", "spin_on_each_atom": {"HSE06": 0.733, "DD-PBE0": 0.8, "r²SCAN": 0.579, "PBEsol": 0.439}, "spin_in_its_sphere_in_HSE06": {"s": 0.01, "p": 0.591}, "isotropic_a_MHz": {"HSE06": -18.1, "DD-PBE0": -20.6, "r²SCAN": -33.2, "PBEsol": -7.97}, "core's_part_of_a_in_HSE06_MHz": 46.4, "axial_b_MHz": {"HSE06": -55.4, "DD-PBE0": -60.0, "r²SCAN": -44.2}, "principal_values_in_HSE06_MHz": [-129, 37.4, 37.3], "axis_of_b_in_HSE06": "0.71 -0.71 0.00", "quadrupole_coupling_eQVzz/h_MHz": {"HSE06": -14.5, "DD-PBE0": -15.9, "r²SCAN": -11.2, "PBEsol": -5.95}, "η_in_HSE06": 0.04}, {"nucleus": "¹⁷O", "count": 2, "place_Å": "3.10 -3.10 0.00", "from_the_nearest_atom_with_the_most_spin_Å": 2.77, "neighbours": "6 Mg at 2.10 to 2.17 Å", "spin_on_each_atom": {"HSE06": 0.116, "DD-PBE0": 0.097, "r²SCAN": 0.123, "PBEsol": 0.097}, "spin_in_its_sphere_in_HSE06": {"s": 0.003, "p": 0.102}, "isotropic_a_MHz": {"HSE06": -6.76, "DD-PBE0": -7.52, "r²SCAN": -9.13, "PBEsol": -2.95}, "core's_part_of_a_in_HSE06_MHz": 8.3, "axial_b_MHz": {"HSE06": -9.86, "DD-PBE0": -8.45, "r²SCAN": -10.1, "PBEsol": -7.24}, "principal_values_in_HSE06_MHz": [-26.5, 3.1, 3.08], "axis_of_b_in_HSE06": "0.71 -0.71 0.00", "quadrupole_coupling_eQVzz/h_MHz": {"HSE06": -2.45, "DD-PBE0": -2.12, "r²SCAN": -2.36, "PBEsol": -1.5}, "η_in_HSE06": 0.19}, {"nucleus": "¹⁷O", "count": 4, "place_Å": "-1.04 -1.04 -2.10", "from_the_nearest_atom_with_the_most_spin_Å": 3.04, "neighbours": "5 Mg at 2.07 to 2.10 Å and 1 Li at 2.12 Å", "spin_on_each_atom": {"HSE06": 0.052, "DD-PBE0": 0.038, "r²SCAN": 0.081, "PBEsol": 0.07}, "spin_in_its_sphere_in_HSE06": {"s": 0.001, "p": 0.046}, "isotropic_a_MHz": {"HSE06": -2.84, "DD-PBE0": -2.84, "r²SCAN": -5.1, "PBEsol": -1.08}, "core's_part_of_a_in_HSE06_MHz": 3.69, "axial_b_MHz": {"HSE06": -3.69, "DD-PBE0": -2.92, "r²SCAN": -4.98, "PBEsol": -2.09}, "principal_values_in_HSE06_MHz": [-10.2, 1.76, -0.06], "axis_of_b_in_HSE06": "0.26 0.26 0.93", "quadrupole_coupling_eQVzz/h_MHz": {"HSE06": -0.76, "DD-PBE0": -0.66, "r²SCAN": -0.95, "PBEsol": -0.25}, "η_in_HSE06": 0.29}, {"nucleus": "²⁵Mg", "count": 4, "place_Å": "3.24 -0.98 0.00", "from_the_nearest_atom_with_the_most_spin_Å": 2.1, "neighbours": "6 O at 2.04 to 2.12 Å", "spin_on_each_atom": {"HSE06": -0.001, "DD-PBE0": 0.0, "r²SCAN": -0.001, "PBEsol": 0.001}, "spin_in_its_sphere_in_HSE06": {"s": -0.002, "d": 0.001}, "isotropic_a_MHz": {"HSE06": 2.09, "DD-PBE0": 1.99, "r²SCAN": 1.62, "PBEsol": 1.23}, "axial_b_MHz": {"HSE06": -0.3, "DD-PBE0": -0.34, "r²SCAN": -0.23, "PBEsol": -0.18}, "principal_values_in_HSE06_MHz": [2.41, 2.39, 1.48], "axis_of_b_in_HSE06": "0.99 -0.10 0.00", "quadrupole_coupling_eQVzz/h_MHz": {"HSE06": 1.73, "DD-PBE0": 2.47, "r²SCAN": 0.41, "PBEsol": -1.29}, "η_in_HSE06": 0.79}, {"nucleus": "²⁵Mg", "count": 4, "place_Å": "1.03 -1.04 2.11", "from_the_nearest_atom_with_the_most_spin_Å": 2.12, "neighbours": "6 O at 2.07 to 2.12 Å", "spin_on_each_atom": {"HSE06": -0.006, "DD-PBE0": -0.006, "r²SCAN": -0.006, "PBEsol": -0.004}, "spin_in_its_sphere_in_HSE06": {"s": -0.001, "p": -0.001, "d": -0.001}, "isotropic_a_MHz": {"HSE06": 1.19, "DD-PBE0": 1.15, "r²SCAN": 1.2, "PBEsol": 1.13}, "axial_b_MHz": {"HSE06": -0.11, "DD-PBE0": -0.12, "r²SCAN": -0.06, "PBEsol": -0.05}, "principal_values_in_HSE06_MHz": [1.34, 1.26, 0.97], "axis_of_b_in_HSE06": "0.02 -0.02 1.00", "quadrupole_coupling_eQVzz/h_MHz": {"HSE06": 2.84, "DD-PBE0": 3.34, "r²SCAN": 1.72, "PBEsol": 0.75}, "η_in_HSE06": 0.04}], "agreement_between_methods": {"about": "Each is against HSE06. The overlap is 1 − Σ|s − s′|/Σ(|s| + |s′|) over all atoms, and is 1 where their spins are the same. The counts and the mean are over the shells above that have a principal value of 5 MHz or more in HSE06, and the mean is of the changes' sizes, in the principal value whose axis lies nearest to that of HSE06's largest.", "DD-PBE0": {"overlap_of_the_atoms'_spins": 0.93, "shells_with_the_same_sign_of_a": "3 of 3", "same_strongest_shell": true, "mean_change_in_the_largest_principal_value_percent": 11}, "r²SCAN": {"overlap_of_the_atoms'_spins": 0.85, "shells_with_the_same_sign_of_a": "3 of 3", "same_strongest_shell": true, "mean_change_in_the_largest_principal_value_percent": 21}, "PBEsol": {"overlap_of_the_atoms'_spins": 0.69, "shells_with_the_same_sign_of_a": "3 of 3", "same_strongest_shell": true, "mean_change_in_the_largest_principal_value_percent": 46}}, "host_crystal": {"space_group": "Fm-3m", "primitive_cell_Å": ["2.1019 -2.1019 0.0000", "-2.1019 0.0000 -2.1019", "2.1019 2.1019 0.0000"], "supercell_matrix": [[1, 4, 5], [-1, -2, 3], [3, -2, -1]], "nearest_image_Å": 12.6}, "run_times": ["a rough start in PBEsol or PBEsol+U, an HSE06 relaxation, and the couplings in HSE06 and then in the three other methods, in VASP (160 atoms): 3,721 s on 16 vCPUs (Intel Xeon)."]}